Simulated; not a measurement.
{"series": "Ru(EtCp)2* + O* → Ru(EtCp)* + cyclo[C(CH2CH3)(O)CHCHCHCH]* (EtCp is ethylcyclopentadienyl, C7H9), on the clean faces of conductors", "what_changes": "the face", "about": "These values are gathered from the members' own records, and the series may have further members that aren't given here. A pair of members is compared in the methods that have both. The methods disagree on it if two put it in opposite orders, each by more than any stated margin, and it's otherwise too close to tell if one is within that margin. Signs are counted likewise. A percentage is null where the mean size is within the margin. Agreement between methods doesn't show that they're right.", "quantities": [{"quantity": "the reaction's energy, in eV", "methods_and_checks": ["Plane-wave PAW DFT. rev-vdW-DF2 made the structures and vibrations, from starts that learned potentials proposed, and r²SCAN+rVV10, optB88-vdW and RPBE are single points on those structures. optB88-vdW is close kin to rev-vdW-DF2, so their agreement shows little, and RPBE has no dispersion, so it binds large fragments too weakly. A star marks what is adsorbed. Each fragment is alone in its cell on a clean face, where a film that grows is crowded and rough. Energies are electronic, with no zero-point energy unless they say so. Against 9 binding energies of H, O and small molecules on Ru, Rh and Ir, derived from measurements, the mean absolute error was 0.33 eV (29% of the mean size) in rev-vdW-DF2, 0.49 (43%) in r²SCAN+rVV10, 0.33 (29%) in optB88-vdW and 0.29 (25%) in RPBE. In rev-vdW-DF2, all of them were too strong. RPBE's error is mostly that of NH₃ and two alkanes, which it binds too weakly or not at all. In rev-vdW-DF2, 7 differences between them of over 0.2 eV (0.61 on average) were 25% off, and 100% had the right sign. So rev-vdW-DF2 missed our pass mark (0.2 eV and 25%, with differences under 50% off and 85% right in sign). Trends between faces are barely tested. No measured case had a halogen, a precursor or a large ligand, or was on Mo or a compound. In all 26 whole reactions that were checked against tabulated enthalpies (of metal halides, carbonyls and RuO₄), all four methods put the way from the gaseous precursor to the film too far uphill, by a mean 1.6 to 1.9 eV a molecule (47% to 57% of the mean size). Their spread doesn't show this error, and how it's shared among the steps is unknown."], "members": [{"member": "Ru(0001)", "note": "Ru(EtCp)2* is taken as it lands from the gas, with no full bond from its Ru to the slab. A form with one may be much lower, and may be the one in which it lands on another face.", "rev-vdW-DF2": -0.78, "r²SCAN+rVV10": -0.78, "optB88-vdW": -0.78, "RPBE": -0.3}, {"member": "Ru(10-15)", "note": "Ru(EtCp)2* has a ring that lies on the slab, and holds its Ru by only one carbon, so it's well on the way to splitting. Ru(EtCp)* has a ring that lies on the slab, and holds its Ru by only one carbon, so it's well on the way to splitting.", "rev-vdW-DF2": -0.99, "r²SCAN+rVV10": -1.03, "optB88-vdW": -1.08, "RPBE": -1.09}], "agreement": {"margin": 0.05, "all methods but RPBE": {"on_each_member's_sign": {"agree": 2, "disagree": 0}, "on_each_pair's_order": {"agree": 1, "disagree": 0}}, "all methods": {"on_each_member's_sign": {"agree": 2, "disagree": 0}, "on_each_pair's_order": {"agree": 1, "disagree": 0}}, "r²SCAN+rVV10 against rev-vdW-DF2": {"on_each_member's_sign": {"agree": 2, "disagree": 0}, "on_each_pair's_order": {"agree": 1, "disagree": 0}, "mean_difference": -0.02, "mean_absolute_difference_as_percent_of_the_mean_size": 2.3, "mean_absolute_difference_in_changes_between_members_as_percent_of_their_mean_size": 19.0}, "optB88-vdW against rev-vdW-DF2": {"on_each_member's_sign": {"agree": 2, "disagree": 0}, "on_each_pair's_order": {"agree": 1, "disagree": 0}, "mean_difference": -0.045, "mean_absolute_difference_as_percent_of_the_mean_size": 5.1, "mean_absolute_difference_in_changes_between_members_as_percent_of_their_mean_size": 42.9}, "RPBE against rev-vdW-DF2": {"on_each_member's_sign": {"agree": 2, "disagree": 0}, "on_each_pair's_order": {"agree": 1, "disagree": 0}, "mean_difference": 0.19, "mean_absolute_difference_as_percent_of_the_mean_size": 32.8, "mean_absolute_difference_in_changes_between_members_as_percent_of_their_mean_size": 276.2}}}, {"quantity": "the barrier, as the rise from the reactants to the highest of them, the top and the products, in eV", "methods_and_checks": ["Plane-wave PAW DFT. rev-vdW-DF2 made the structures and vibrations, from starts that learned potentials proposed, and r²SCAN+rVV10, optB88-vdW and RPBE are single points on those structures. optB88-vdW is close kin to rev-vdW-DF2, so their agreement shows little, and RPBE has no dispersion, so it binds large fragments too weakly. A star marks what is adsorbed. Each fragment is alone in its cell on a clean face, where a film that grows is crowded and rough. Energies are electronic, with no zero-point energy unless they say so. Against 15 barriers of small molecules on Ru, Rh, Ir and NiAl, derived from measurements (three are those of functionals that match molecular beams, one of them RPBE), the mean absolute error was 0.41 eV (46% of the mean size) in rev-vdW-DF2, 0.50 (55%) in r²SCAN+rVV10, 0.35 (39%) in optB88-vdW and 0.16 (18%) in RPBE. On average rev-vdW-DF2 put the 7 from the gas 0.56 eV (77%) too low, the 5 splittings on the surface 0.29 eV (31%) too low and the 3 recombinations 0.28 eV (22%) too high. In rev-vdW-DF2, 29 differences between them of over 0.2 eV (0.87 on average) were 58% off, and 86% had the right sign. So rev-vdW-DF2 missed our pass mark (0.2 eV and 25%, with differences under 50% off and 85% right in sign). RPBE met it. Trends between faces are barely tested. No measured case had a halogen, a precursor or a large ligand, or was on Mo or a silicide. In all 26 whole reactions that were checked against tabulated enthalpies (of metal halides, carbonyls and RuO₄), all four methods put the way from the gaseous precursor to the film too far uphill, by a mean 1.6 to 1.9 eV a molecule (47% to 57% of the mean size). Their spread doesn't show this error, and how it's shared among the steps is unknown."], "members": [{"member": "Ru(0001)", "note": "On the lowest proposed path DFT couldn't converge this step's saddle, so the barrier is only an estimate, which may be too high or too low. Ru(EtCp)2* is taken as it lands from the gas, with no full bond from its Ru to the slab. A form with one may be much lower, and may be the one in which it lands on another face. ", "r²SCAN+rVV10": 1.21, "optB88-vdW": 1.21, "RPBE": 1.22}, {"member": "Ru(10-15)", "note": "On the lowest proposed path DFT couldn't converge this step's saddle, so the barrier is only an estimate, which may be too high or too low. Ru(EtCp)2* has a ring that lies on the slab, and holds its Ru by only one carbon, so it's well on the way to splitting. Ru(EtCp)* has a ring that lies on the slab, and holds its Ru by only one carbon, so it's well on the way to splitting. ", "r²SCAN+rVV10": 1.63, "optB88-vdW": 1.31, "RPBE": 1.27}]}]}